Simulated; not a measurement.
{"formula": "AsTeS3", "space_group": "P2_1/c", "property": "infrared spectrum", "method": {"name": "r²SCAN+rVV10, from the harmonic vibrations at Γ and the Born charges, with the response to a field in r²SCAN", "program": "dft", "known_error": "In our tests of r²SCAN on 200 measured infrared and Raman lines of 41 crystals, half of the frequencies were within 1.6% and nine in ten within 7%, soft ones worst, but no intensity was compared with a measurement."}, "notes": ["By symmetry, the optical modes are 15Ag + 15Bg, seen in Raman spectra alone; and 14Au + 13Bu, seen in infrared spectra alone.", "Only a few kinds of bond are examined in naming a mode's motion, so it may also stretch others.", "The lines are at their harmonic, transverse frequencies, and a negative one is imaginary. Stability away from Γ wasn't calculated. Intensities are areas, averaged over directions and for a mole of the formula as it's written. A relative one has the largest as 100, and is null where symmetry forbids the line. Brackets give the direction of the field that is absorbed. Only the main shares of the kinetic energy are given.", "The values leave out spin–orbit coupling."], "caution": "Some of these results are doubtful; see the notes after them.", "values": {"infrared_active_lines": 27, "strongest_line_cm-1": null}, "structure": {"cell": {"a": 3.569, "b": 16.459, "c": 9.016, "beta": 91.26}, "sites": [["As", "4e", 0.2515, 0.1237, 0.4737], ["Te", "4e", 0.2913, 0.5839, 0.6313], ["S", "4e", 0.2465, 0.7059, 0.9482], ["S", "4e", 0.2528, 0.029, 0.6586], ["S", "4e", 0.2747, 0.0949, 0.0657]], "relaxed_in": "r²SCAN+rVV10", "starting_structure": "a calculated one from the Alexandria database"}, "ground_state": {"method": "r²SCAN+rVV10", "program": "dft", "energy_above_hull_meV_per_atom": 113, "magnetic_order": "none"}, "notes_on_the_results": {"notes": ["In r²SCAN+rVV10 the least direct gap is only 0.21 eV, under our limit of 0.3 eV, below which the response to a field may not be converged. So the spectrum's numbers are only as calculated, and none but the number of lines counts as a value.", "The second strongest line, at 107 cm⁻¹, is 94% as strong as the strongest, so a small error could make them change places.", "The Born charges, as means over directions and each element's atoms, are 2.27 for As, 3.45 for Te and −1.91 for S. A line's dipole needn't follow from the mean Born charges, since their principal values run from 1.43 to 3.39 for As, from 0.17 to 6.74 for Te and from −4.34 to 0.66 for S.", "The lowest frequency is too near zero to tell whether the crystal would distort, since for such a vibration a real one under 20 cm⁻¹ can't be told from an imaginary one.", "The remaining notes are on the crystal's structure and ground state.", "In r²SCAN+rVV10, a gap as narrow as this crystal's is often half the real one, or less."]}, "run_times": {"this_property": ["r²SCAN+rVV10 finite-difference Γ-point phonons with their ground state, 2 runs (20 atoms): 6.7 min (72 k-points) and 33 min (312 k-points) on 16 vCPUs (AMD EPYC).", "r²SCAN DFPT permittivity and Born charges with their ground state (20 atoms, 72 k-points, further k-points of its own for the field's response): 3.3 min on 16 vCPUs (AMD EPYC).", "Together these used 12 vCPU-hours."]}}